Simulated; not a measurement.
{"what": "the Ag 3d, Zn 2p and O 1s XPS lines at a defect", "defect": "interstitial Ag", "place": "0.5 Å into the amorphous In₃GaZn₂O₈ from interface 2, amorphous In₃GaZn₂O₈ over amorphous HfO₂", "stack": "amorphous HfO₂ on amorphous In₃GaZn₂O₈", "model": "The clean cell has 260 atoms and is 11.0 × 11.0 Å in the plane. It repeats 14 Å of amorphous In₃GaZn₂O₈ and 12 Å of amorphous HfO₂, with no vacuum. The periodic stack has 14 Å of amorphous In₃GaZn₂O₈ and 12 Å of amorphous HfO₂, with two abrupt interfaces and no hydrogen. Both glasses were melted and quenched together, with walls to keep their cations from mixing, on the learned potential NEP89, and then annealed on the learned potential PET-MAD, while a restraint kept the layers from polarising along the normal. This one was chosen from 8 that r²SCAN relaxed, by their energies, gaps, built-in fields and odd coordinations. It was quenched as InGaZnO₄, and In then replaced half of the Ga, evenly in depth and on the sites with more neighbours. r²SCAN aged it by keeping whichever of 812 local disturbances lowered it, and relaxed its atoms and its period at a fixed area. The glass rearranged on that replacement, with atoms moving by up to 2.3 Å, so a site may have other neighbours than in the InGaZnO₄ stack. The disorder of so small a cell leaves a built-in field of about 0.4 V/nm in the amorphous In₃GaZn₂O₈, in r²SCAN. It is one model of many possible local structures.", "method": "XPS binding energies by ΔSCF in VASP 6.6.1, with plane waves to 420 eV and PAW potentials, in the screened hybrid HSE06, the meta-GGA r²SCAN and the GGA PBEsol, each self-consistent. A binding energy is the total energy with one core electron taken from one atom, less the ground state's, with the atoms held. The valence electrons relax about the hole. The hole is spherical and has no spin, and the other core electrons are frozen, so there are no multiplets, spin–orbit splittings, satellites or widths. The structures were relaxed beforehand in our DFT code's HSE06. The runs have the one k-point (¼, ¼, ¼). The electron leaves the cell, and the hole's periodic images are removed by this study's own solution of Komsa and Pasquarello's model, with the layers' calculated optical permittivities. That leaves a lone hole at its nearest interface, with the thick layer on each side going on for ever, and with any layer of under 8.5 Å between them as it is. No layer has free carriers. The defect has the lowest form that a search found near its site, from starts that were built by rule or proposed by learned potentials. It's named as it was built, and its bonds show what it became. Only a few of the added and near atoms have a hole. Most near ones were picked for a bond to an added atom or for the largest change of their potential in our DFT code, so they aren't typical. Each charge has the spin that a search for lower electronic states found in our DFT code, and keeps it with the hole. Of the charges that stayed at the defect, those given are up to three that HSE06 has lowest as the Fermi level crosses the upper half of the gap of amorphous In₃GaZn₂O₈, with the one at its top, and the neutral one of a bare O vacancy. None under −4 was tried, and those over +4 only for some impurities and added protons. The defect's own images are removed by that model too, with static permittivities, and its cell is lined up with the clean stack at the far atoms. The PAW files are Ag, Ga_d, Hf_sv_GW, In_d, O and Zn. VASP's warning from BRMIX comes once, as a charged cell's run starts from neutral atoms' densities, and is harmless there. Where mixing didn't settle, a run went on by direct minimisation, and any error from FEXCP is that first try's.", "known_errors": "Against measurements, this study's HSE06 values (r²SCAN's at metals) were off on average by 0.32 eV (28.4%) in 55 shifts of atoms at interfaces or defects (with the right sign in 50 of the 51 of 0.3 eV or more), 0.33 eV (12.1%) in 16 shifts between layers (with the right sign in 16 of the 16 of 0.3 eV or more) and 0.42 eV (42% of a typical shift of 1 eV) in 38 lines counted from another element's or from a metal's Fermi level. Our marks are 25% with nine right signs in ten for each of the first two groups, and 0.5 eV for the third. By those, the first misses. Without GeO₂'s values, whose miss led us to change Ge's PAW file, the first group was 0.29 eV (26.6%) off, and the first misses. 49 more measured values have no calculated one. A measured peak's assignment to a bonding is itself often inferred, and some were measured on another shell, as Ga's and Ge's 3d. Of the shifts in the first two groups, O's 12 were 0.50 eV (32.1%) off. As a test of the frozen core, HSE06's shifts between gas molecules were set against all-electron ΔSCF in PySCF: Ag 3d wasn't tested; Zn 2p was, on average over 2 shifts, 0.07 eV (5%) too small; O 1s was, on average over 15 shifts, 0.02 eV (1%) off. In r²SCAN, a cell of twice the area moved six shifts in three clean stacks by up to 0.04 eV (4% of a shift of 1 eV), and a 4 × 4 mesh of k-points by up to 0.01. A shift between two layers includes this model's interface dipole. Its error can only be judged from the band offsets, which have the functional's own error too. Over this study's defects the size checks average 0.02, 0.03 and 0.07 eV at charges 0, ±1 and ±2 (about 9, 3 and 6% of the initial-state changes), though far-reaching forms have none. At ±3 and ±4, where few have one, the correction for the defect's images averages 0.4 eV (25%). No higher charge has one, so those are the least sure. ", "notes": ["With the defect in charge +1, Zn44 lies 1.6 Å from its own site in the clean stack; 12 bonds beyond the defect's own atoms have formed or broken, so the changes include a rearrangement of the stack."], "conventions": "A shift is positive where the binding energy is higher, and counts from a layer's mean line in the clean stack: Zn 2p and O 1s from that of the amorphous In₃GaZn₂O₈ and O 1s from that of the amorphous HfO₂. A mean line is that of the layer's regular inner atoms, with their mean initial state and the mean screening of up to three of them. A shift's initial-state part is that of the core's Kohn–Sham level in the ground state, and its final-state part is the rest, which comes from how the hole is screened. Where both layers have an element, each atom's shift counts from the layer in which it lies. No shift between the two layers is given, since this model's interface dipole is probably far from a real stack's. Each binding energy is calculated as a difference from the same line in a gas, and put on an absolute scale by the measured Zn 2p₃/₂ at 1029.1 eV in Zn (as given in J. Chem. Phys., 68, 696, 1978) and O 1s at 539.9 eV in H₂O (as given in Huang, J. Chem. Theory Comput., 20, 7990, 2024). A shift uses no measured value. The valence edge of amorphous In₃GaZn₂O₈ is its bulk's, at the layer's middle in the clean stack, in each functional's own bands, and a crystal's includes spin–orbit coupling. Its distance from this cell's last filled level is our DFT code's, with r²SCAN's for PBEsol. A measurement from the Fermi level is higher by that level's height over the edge. An IAO charge is an atom's charge in our DFT code's intrinsic atomic orbitals, in HSE06, without the hole. Atoms keep their numbers in the clean stack. A depth counts from the plane that divides two layers, which an interface's own atoms can lie on either side of. Interface 1 is amorphous In₃GaZn₂O₈ under amorphous HfO₂. Interface 2 is amorphous In₃GaZn₂O₈ over amorphous HfO₂. Added atoms follow the last. A change is an atom's binding energy with the defect, less its own in the clean stack. Places in Å count from the defect's centre, with z across the layers. A size check is what a cell of twice the area, relaxed again, would add to a line's initial-state part, going by the potential at that atom in our DFT code's HSE06. The values don't include it.", "mean_lines_of_the_clean_stack": [{"line": "Zn 2p", "layer": "amorphous In₃GaZn₂O₈", "inner_atoms": 9, "of_which_a_hole_counts_in_the_mean": 3, "shift_eV": "the zero", "Zn 2p₃/₂ binding energy from the valence edge of amorphous In₃GaZn₂O₈, eV": {"HSE06": 1019.09, "r²SCAN": 1019.82, "PBEsol": 1019.96}, "standard_deviation_of_their_initial_state_shifts_in_PBEsol_eV": 0.28, "slope_of_the_layer's_initial_state_shifts_along_z_in_PBEsol_eV_per_nm": -0.44, "part of the line that is screening by the other layers, in the continuum model, eV": 0.0}, {"line": "O 1s", "layer": "amorphous In₃GaZn₂O₈", "inner_atoms": 45, "of_which_a_hole_counts_in_the_mean": 3, "shift_eV": "the zero", "O 1s binding energy from the valence edge of amorphous In₃GaZn₂O₈, eV": {"HSE06": 527.84, "r²SCAN": 528.68, "PBEsol": 529.04}, "standard_deviation_of_their_initial_state_shifts_in_PBEsol_eV": 0.3, "slope_of_the_layer's_initial_state_shifts_along_z_in_PBEsol_eV_per_nm": -0.44, "part of the line that is screening by the other layers, in the continuum model, eV": 0.0}, {"line": "O 1s", "layer": "amorphous HfO₂", "inner_atoms": 43, "of_which_a_hole_counts_in_the_mean": 3, "shift_eV": "the zero", "standard_deviation_of_their_initial_state_shifts_in_PBEsol_eV": 0.28, "slope_of_the_layer's_initial_state_shifts_along_z_in_PBEsol_eV_per_nm": 0.06, "part of the line that is screening by the other layers, in the continuum model, eV": 0.0}], "the_same_atoms_in_the_clean_stack": [{"atom": "Zn44", "place": "1.4 Å into the amorphous In₃GaZn₂O₈ from interface 2", "bonds_angstrom": {"O231": 1.959, "O186": 1.989, "O134": 2.041, "O110": 2.091}, "iao_charge": 1.53, "Zn 2p shift, eV": {"HSE06": 0.07, "r²SCAN": 0.09, "PBEsol": 0.06}, "parts_of_PBEsol's_shift_eV": {"initial_state": 0.02, "final_state": 0.04}}, {"atom": "O67", "place": "1.2 Å into the amorphous HfO₂ from interface 2", "bonds_angstrom": {"Hf152": 2.028, "Hf141": 2.065, "Hf145": 2.58}, "bond_angles_degrees": [95, 97, 136], "iao_charge": -0.84, "O 1s shift, eV": {"HSE06": -0.18, "r²SCAN": -0.16, "PBEsol": -0.19}, "parts_of_PBEsol's_shift_eV": {"initial_state": -0.02, "final_state": -0.17}}], "with_the_defect": [{"charge": "+1", "net_spin_moment_mu_B": 0, "Fermi levels at which our DFT code's HSE06 has it lowest of the charges that stayed at the defect, in eV over the valence edge of amorphous In₃GaZn₂O₈ where that layer comes nearest, in a gap of 2.26 eV": [0.91, 2.26], "place": "0.5 Å into the amorphous In₃GaZn₂O₈ from interface 2", "new_bonds_angstrom": {"In24–O231": 2.25, "In27–O240": 2.22, "In36–O222": 2.33, "Zn44–O77": 2.0, "Zn44–O230": 1.96, "Zn44–Ag261": 2.59, "O67–Ag261": 2.35, "O92–Hf180": 2.35, "O110–Ag261": 2.24, "Hf142–O199": 2.29, "O186–Ag261": 2.18}, "broken_bonds_angstrom": {"In27–O207": 2.99, "Zn44–O110": 3.59, "Zn44–O186": 3.12, "Hf152–O231": 3.24, "Hf159–O199": 3.72}, "atoms_with_a_hole": [{"atom": "Ag261", "which": "added", "place": "0.5 Å into the amorphous In₃GaZn₂O₈ from interface 2", "bonds_angstrom": {"O186": 2.181, "O110": 2.241, "O67": 2.352, "Zn44": 2.594}, "iao_charge": 0.73, "Ag 3d binding energy from the valence edge of amorphous In₃GaZn₂O₈, less that of gaseous AgCl from the vacuum, eV": {"HSE06": -10.3, "r²SCAN": -9.46, "PBEsol": -9.28}, "size_check_eV": 0.04}, {"atom": "Zn44", "which": "bonded to the added Ag", "place": "2.7 Å into the amorphous In₃GaZn₂O₈ from interface 2", "bonds_angstrom": {"O134": 1.956, "O230": 1.959, "O231": 1.974, "O77": 1.997, "Ag261": 2.594}, "iao_charge": 1.51, "Zn 2p shift, eV": {"HSE06": 0.41, "r²SCAN": 0.4, "PBEsol": 0.34}, "parts_of_PBEsol's_shift_eV": {"initial_state": 0.69, "final_state": -0.35}, "change_eV": {"HSE06": 0.34, "r²SCAN": 0.32, "PBEsol": 0.29}, "parts_of_PBEsol's_change_eV": {"initial_state": 0.67, "final_state": -0.38}, "size_check_eV": 0.05}, {"atom": "O67", "which": "bonded to the added Ag", "place": "1.2 Å into the amorphous HfO₂ from interface 2", "bonds_angstrom": {"Hf152": 1.989, "Hf141": 2.106, "Ag261": 2.352, "Hf145": 2.609}, "iao_charge": -0.83, "O 1s shift, eV": {"HSE06": 0.16, "r²SCAN": 0.15, "PBEsol": 0.13}, "parts_of_PBEsol's_shift_eV": {"initial_state": 0.4, "final_state": -0.27}, "change_eV": {"HSE06": 0.34, "r²SCAN": 0.31, "PBEsol": 0.31}, "parts_of_PBEsol's_change_eV": {"initial_state": 0.43, "final_state": -0.12}, "size_check_eV": 0.0}], "near_atoms_angstrom": {"Ag261": [0.0, 0.0, 0.0], "O186": [-1.34, 1.62, -0.59], "O110": [-0.01, -2.05, 0.91], "O67": [1.42, -0.74, -1.72], "O231": [1.67, 0.45, 1.9], "Zn44": [-0.09, 1.28, 2.25], "O94": [-1.25, -1.15, -2.13], "Zn53": [-0.49, -2.55, -0.9], "O230": [0.4, 2.66, 0.96], "O98": [-2.79, -1.26, -0.21], "Hf155": [0.19, 2.85, -1.16], "Hf169": [-2.61, 0.38, -1.65], "O192": [2.18, 2.04, -0.97], "In13": [1.73, -1.78, 1.92], "O134": [-1.96, 0.72, 2.4], "Hf152": [3.08, 0.07, -1.0], "O189": [0.12, 1.56, -2.87]}, "PBEsol's initial-state changes of the near atoms' lines, with no hole, eV": {"O186 1s": 0.24, "O110 1s": -0.03, "O67 1s": 0.43, "O231 1s": 0.33, "Zn44 2p": 0.67, "O94 1s": 0.06, "Zn53 2p": 0.14, "O230 1s": 0.52, "O98 1s": 0.1, "Hf155 4f": 0.01, "Hf169 4f": 0.18, "O192 1s": -0.01, "In13 3d": 0.12, "O134 1s": 0.13, "Hf152 4f": 0.04, "O189 1s": -0.05}}], "agreement_of_the_functionals_on_the_changes": {"margin": 0.1, "all methods": {"on_each_atom's_sign": {"agree": 2, "disagree": 0}, "on_each_pair's_order": {"agree": 0, "disagree": 0, "too_close_to_tell": 1}}, "r²SCAN against HSE06": {"on_each_atom's_sign": {"agree": 2, "disagree": 0}, "on_each_pair's_order": {"agree": 0, "disagree": 0, "too_close_to_tell": 1}, "mean_difference": -0.025, "mean_absolute_difference_as_percent_of_the_mean_size": 7.4, "mean_absolute_difference_in_changes_between_atoms_as_percent_of_their_mean_size": null}, "PBEsol against HSE06": {"on_each_atom's_sign": {"agree": 2, "disagree": 0}, "on_each_pair's_order": {"agree": 0, "disagree": 0, "too_close_to_tell": 1}, "mean_difference": -0.04, "mean_absolute_difference_as_percent_of_the_mean_size": 11.8, "mean_absolute_difference_in_changes_between_atoms_as_percent_of_their_mean_size": null}}, "median minutes for one hole on 32 CPUs, with each functional starting from the last one's orbitals": {"PBEsol": 9.6, "r²SCAN": 8.6, "HSE06": 107.3}, "run_times": ["single points of the ground state in VASP, in PBEsol, then r²SCAN, then HSE06, 2 runs (260 to 261 atoms): 5,263 to 9,295 s each on 32 vCPUs (AMD EPYC, Intel Xeon).", "single points with a core hole in VASP, in PBEsol, then r²SCAN, then HSE06, 14 runs (260 to 261 atoms): 4,225 to 14,573 s each on 32 vCPUs (AMD EPYC, Intel Xeon)."]}